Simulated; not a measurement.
{"formula": "Y2Ru3PtSi4", "space_group": "P-4m2", "property": "relaxed structure and formation energy", "method": {"name": "r²SCAN", "program": "dft", "known_error": "On alloys and other crystals with few anions or none in our tests, it missed measured formation enthalpies by 0.05 eV per atom and volumes by 1.5% on average. Its competing phases and elements may have used any of our builds. Put on one zero, their energies agreed within 0.13 meV per atom in nine of ten, but about one magnetic run in fifty ended in another state."}, "notes": ["A learned potential took the relaxation's first steps, and DFT finished it. No distortion of lower symmetry was looked for, except any that an order of spins or orbitals brings, so the crystal may be unstable against one.", "The values with spin–orbit coupling rest on a further run, with no atom moved. All the others leave it out.", "The hull is built from a list of measured and predicted phases of these elements, in the same method. Most of those were relaxed by a learned potential and then loosely by DFT, which in a few left the potential's cell as it was.", "In our tests the cohesive energies of 22 transition metals missed by 0.4 eV per atom on average, and a compound carries its elements' errors in proportion.", "The states at the Fermi level are averaged over about 0.1 eV.", "A label such as Ru1 counts that element's sites, in the structure's order.", "The formation energy is relative to hcp Y (ferromagnetic in r²SCAN, unlike the real metal; the moments lower that metal by about 40 meV per Y atom), hcp Ru, fcc Pt and diamond Si.", "Our list of phases has no other structure of this formula, so none was compared."], "structure": {"cell": {"a": 4.114, "c": 9.775}, "sites": [["Y", "2g", 0, 0.5, 0.2427], ["Ru", "1a", 0, 0, 0], ["Ru", "1b", 0.5, 0.5, 0], ["Ru", "1c", 0.5, 0.5, 0.5], ["Pt", "1d", 0, 0, 0.5], ["Si", "2g", 0, 0.5, 0.6294], ["Si", "2g", 0, 0.5, 0.8827]], "relaxed_in": "r²SCAN", "before_relaxation": {"source": "a guess, made by putting other elements into another crystal's structure, and relaxing or resizing it with learned potentials", "space_group": "P-4m2", "cell": {"a": 4.111, "c": 9.761}, "sites": [["Y", "2g", 0, 0.5, 0.2428], ["Ru", "1a", 0, 0, 0], ["Ru", "1b", 0.5, 0.5, 0], ["Ru", "1c", 0.5, 0.5, 0.5], ["Pt", "1d", 0, 0, 0.5], ["Si", "2g", 0, 0.5, 0.6294], ["Si", "2g", 0, 0.5, 0.8819]]}}, "values": {"formation_energy_eV_per_atom": -1.034, "energy_above_hull_meV_per_atom": 0, "cohesive_energy_eV_per_atom": 6.18, "band_gap_eV": 0.0, "states_at_fermi_level_per_eV_per_atom": 0.35, "unenhanced_sommerfeld_coefficient_mJ_per_K2_per_mol_of_atoms": 0.82, "density_g_per_cm3": 7.91, "volume_Å3_per_atom": 16.55, "magnetic_order": "none", "formation_energy_with_spin_orbit_eV_per_atom": -1.029, "band_gap_with_spin_orbit_eV": 0.0, "states_at_fermi_level_with_spin_orbit_per_eV_per_atom": 0.35, "dimensions_of_bonding": 3, "is_polar": false, "nearest_neighbours_Å": {"Ru–Si": 2.36, "Pt–Si": 2.42, "Y–Ru": 3.14}, "neighbours": {"Y": "6 Ru (4 at 3.14 and 2 at 3.25 Å), 8 Si (4 at 3.16 and 4 at 3.17 Å) and 2 Pt at 3.25 Å [1 more Si at 3.52 Å]", "Ru1 and Ru2": "4 Si at 2.36 Å, 4 Ru at 2.91 Å and 4 Y at 3.14 Å", "Ru3": "4 Si at 2.42 Å, 4 Pt at 2.91 Å and 4 Y at 3.25 Å", "Pt": "4 Si at 2.42 Å, 4 Ru at 2.91 Å and 4 Y at 3.25 Å", "Si1": "2 Ru at 2.42 Å, 2 Pt at 2.42 Å, 1 Si at 2.48 Å and 4 Y at 3.17 Å [1 more Y at 3.78 Å]", "Si2": "4 Ru at 2.36 Å, 1 Si at 2.48 Å and 4 Y at 3.16 Å [1 more Y at 3.52 Å]"}, "lowest_mixture_of_other_formulas": [{"formula": "YRu2Si2", "space_group": "I4/mmm", "share_of_atoms": 0.667, "formation_energy_eV_per_atom": -0.97, "structure_is_from": "the Materials Project"}, {"formula": "Y2RuPt3Si4", "space_group": "P-4m2", "share_of_atoms": 0.333, "formation_energy_eV_per_atom": -1.158, "structure_is_from": "Alexandria"}], "energy_above_that_mixture_meV_per_atom": -1}, "notes_on_the_results": {"notes": ["The relaxed crystal is itself among the listed phases, one built by analogy with a form of Nd₂Ru₃RhSi₄.", "No lower state came from starting with parallel spins."]}, "run_times": {"relaxation_and_ground_state": ["The learned potential PET-MAD, first guess at the structure, which DFT may not use (10 atoms): 13 s on 4 vCPUs (AMD EPYC).", "r²SCAN single point, 5 runs (10 atoms): from 9 s (196 k-points, light settings) to 19 s (576 k-points) on 4 vCPUs (AMD EPYC), summing to 69 s.", "r²SCAN relaxation (10 atoms, 256 k-points, 5 steps): 10 s on 16 vCPUs (AMD EPYC).", "r²SCAN single point with band energies (10 atoms, 256 k-points, bands at 144 k-points): 15 s on 16 vCPUs (AMD EPYC).", "r²SCAN single point with density of states (10 atoms, 147 k-points, 1,176-point k-mesh for the density of states): 17 s on 4 vCPUs (AMD EPYC).", "r²SCAN+SOC single point with density of states (10 atoms, 147 k-points, 1,176-point k-mesh for the density of states): 30 s on 16 vCPUs (AMD EPYC).", "Together these used 21 vCPU-minutes."]}}